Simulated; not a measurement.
{"material": "Pd(001) on SiO₂(101) (α-cristobalite structure)", "family": "metal films on oxides and halides", "design": {"metal": "Pd(001)", "substrate": "cristobalite-SiO2(101)"}, "interface": "Pd(001) on SiO₂(101) (α-cristobalite structure)", "metal_structure": "fcc", "model": "A clean film on a clean face, at 0 K. It is strained to a common cell with at least six of its atoms to a layer, and never to a smaller one or a multiple of that, even where the two lattices match, so it usually meets the face at many different sites. The work of adhesion is the work to part them, or twice the metal's surface energy if that is less. The contact angle follows from it by the Young–Dupré equation.", "method": "r²SCAN+rVV10 with PAW, in the DFT code. The learned potential PET-MAD searched for the face's reconstruction and the film's placing, and DFT relaxed the lowest that it found, with the ceramic's lower half held and the film's outer layers rigid. There is no dipole correction. The search had left different reconstructions on the slab's top and its underside, and the film was laid on each. The first is the top's, and the second is the underside's, copied to the top. The work is counted from the more stable interface, which is the second, to the lower of the two bare slabs and of the two free films. The structures, the distances and the work before the sides relax are that interface's. The ceramic's surface energy is that of a slab with the lower of those two reconstructions on both sides, by r²SCAN+rVV10, with its own PAW datasets and a smooth cutoff centred on 540 eV. The metal's surface energy is for the film's own strain, by r²SCAN+rVV10, with its own PAW datasets and a smooth cutoff centred on 390 eV. The crystal was strained in the plane as the film is, and its planes' spacing was relaxed. A slab of eight such planes, with one cell in the plane and so no room to reconstruct, was relaxed, and counted from that crystal. With no strain that method gives 2.09 J/m², against 2.10 at 450 eV in the DFT code. Each material's crystal and the ceramic's surface energy were calculated once beforehand, and aren't among this design's timed runs. The crystals are from the DFT code.", "check_against_measurements": {"summary": "The work of adhesion was compared with published wetting, mostly read at second hand (Harding 1970, Ogino 1973, Li 1992, Gladkikh 2015, and others). Nearly all is of liquid drops, whose works were divided by 0.78, the median ratio of the liquids' measured tensions to the calculated surface energies. On 46 pairs, changes were 0.73 J/m² off, against 0.84 for predicting none, but changes of substrate alone were no better than predicting none, and Fe, Co and Ni on silica came out about 1 J/m² too low. So the least change is supported only for a change of metal. A single contact angle, fitted to all pairs, does better, at 0.60. Pairs that reacted in the laboratory were left out, though some are allowed here, such as Ti on MgO. The angle was not scored, and the height and the barrier are unchecked. Three pairs that were found later, on Y₂O₃ and BaTiO₃, were missed by 0.4 to 0.6 J/m², and leave those figures nearly as they are. Only 16 of the listed crystals were compared, so the rest are unchecked, as are films of Sb, Bi and compounds.", "properties": {"work of adhesion": {"bar": "missed, with an error in a change of 0.73 J/m² where at most 0.45 was allowed, and 73% of signs right where 80% were needed", "least_change_taken_as_resolved": "0.8 J/m²"}}, "failed": {"a work of adhesion's change between two substrates": "an error in a change of 0.68 J/m², against a bar of 0.45 and 0.60 for predicting no change"}}, "caution": "Some of these results are doubtful; see the notes after them.", "work_of_adhesion_J_per_m2": null, "work_to_part_J_per_m2": null, "work_to_part_before_sides_relax_J_per_m2": null, "work_to_part_by_PET_MAD_J_per_m2": null, "given_back_as_sides_relax_J_per_m2": null, "contact_angle_degrees": null, "metal_surface_energy_J_per_m2": 2.12, "ceramic_surface_energy_mean_of_both_faces_J_per_m2": 0.78, "first_layer_above_highest_ceramic_atom_angstrom": null, "first_layer_to_nearest_ceramic_atom": null, "in_the_top_angstrom_of_a_cell_of_the_bare_face": "1 O, for the reconstruction under the film", "area_angstrom2": 122.5, "film_principal_strains": [0.0677, 0.0097], "angle_as_laid_between_film_shortest_in_plane_bond_and_face_shortest_repeat_degrees": 0.0, "k_mesh": [3, 2, 1], "electron_barrier_with_HSE06_edges_eV": null, "ceramic_HSE06_gap_on_its_mesh_eV": 7.63, "barrier_range_over_the_middle_atoms_eV": null, "barrier_definition": "The bulk's HSE06 conduction edge, lined up on the electrostatic potential at the slab's middle atoms, less the slab's r²SCAN+rVV10 Fermi level. The range is the span of those atoms' line-ups. That span is between single sites of a thin, relaxed slab, and isn't the mean's error. In 173 test designs the innermost atoms alone moved the mean by at most about 0.25 eV.", "crystals": ["SiO₂ is indexed in P41212, with a = 4.897 Å, c = 6.746 Å, as DFT relaxed it. It started from the Crystallography Open Database's entry 9009686, which PET-MAD relaxed first."], "structure_relaxed_by_PET_MAD": {"cell_angstrom": [[-8.336, 0.0, 0.0], [0.0, -14.691, 0.0], [0.0, 0.0, 34.22]], "elements": ["O", "O", "O", "O", "O", "O", "Si", "Si", "Si", "O", "O", "O", "Si", "Si", "Si", "O", "O", "O", "O", "O", "O", "Si", "Si", "Si", "O", "O", "O", "Si", "Si", "Si", "O", "O", "O", "O", "O", "O", "O", "O", "O", "O", "O", "O", "Si", "Si", "Si", "O", "O", "O", "Si", "Si", "Si", "O", "O", "O", "O", "O", "O", "Si", "Si", "Si", "O", "O", "O", "Si", "Si", "Si", "O", "O", "O", "O", "O", "O", "O", "O", "O", "O", "O", "O", "Si", "Si", "Si", "O", "O", "O", "Si", "Si", "Si", "O", "O", "O", "O", "O", "O", "Si", "Si", "Si", "O", "O", "O", "Si", "Si", "Si", "O", "O", "O", "O", "O", "O", "O", "O", "O", "O", "O", "O", "Si", "Si", "Si", "O", "O", "O", "Si", "Si", "Si", "O", "O", "O", "O", "O", "O", "Si", "Si", "Si", "O", "O", "O", "Si", "Si", "Si", "O", "O", "O", "O", "O", "O", "Pd", "Pd", "Pd", "Pd", "Pd", "Pd", "Pd", "Pd", "Pd", "Pd", "Pd", "Pd", "Pd", "Pd", "Pd", "Pd", "Pd", "Pd", "Pd", "Pd", "Pd", "Pd", "Pd", "Pd", "Pd", "Pd", "Pd", "Pd", "Pd", "Pd", "Pd", "Pd", "Pd", "Pd", "Pd", "Pd", "Pd", "Pd", "Pd", "Pd", "Pd", "Pd", "Pd", "Pd", "Pd", "Pd", "Pd", "Pd", "Pd", "Pd", "Pd", "Pd", "Pd", "Pd", "Pd", "Pd", "Pd", "Pd", "Pd", "Pd"], "positions_angstrom": [[-5.527, -6.988, 5.5], [-5.527, -2.092, 5.5], [-5.527, -11.885, 5.5], [-7.74, -8.296, 6.55], [-7.74, -3.398, 6.55], [-7.74, -13.192, 6.55], [-0.417, -8.835, 7.697], [-0.417, -3.938, 7.697], [-0.417, -13.732, 7.697], [-0.844, -5.47, 7.425], [-0.844, -0.573, 7.425], [-0.844, -10.367, 7.425], [-4.929, -6.033, 6.72], [-4.929, -1.136, 6.72], [-4.929, -10.93, 6.72], [-5.401, -9.414, 6.678], [-5.401, -4.517, 6.678], [-5.401, -14.311, 6.678], [-5.673, -6.986, 7.857], [-5.673, -2.089, 7.857], [-5.673, -11.882, 7.857], [-6.161, -8.008, 6.639], [-6.161, -3.112, 6.639], [-6.161, -12.905, 6.639], [-1.748, -7.931, 7.692], [-1.748, -3.034, 7.692], [-1.748, -12.828, 7.692], [-2.122, -6.371, 7.845], [-2.122, -1.474, 7.845], [-2.122, -11.268, 7.845], [-3.333, -6.038, 6.838], [-3.333, -1.141, 6.838], [-3.333, -10.935, 6.838], [-7.99, -8.707, 9.103], [-7.99, -3.81, 9.103], [-7.99, -13.604, 9.103], [-2.543, -6.062, 9.364], [-2.543, -1.165, 9.364], [-2.543, -10.959, 9.364], [-5.753, -8.778, 10.438], [-5.753, -3.881, 10.438], [-5.753, -13.674, 10.438], [-7.338, -9.053, 10.53], [-7.338, -4.156, 10.53], [-7.338, -13.95, 10.53], [-7.6, -5.707, 10.88], [-7.6, -0.81, 10.88], [-7.6, -10.604, 10.88], [-2.906, -5.927, 10.928], [-2.906, -1.03, 10.928], [-2.906, -10.824, 10.928], [-3.278, -9.28, 11.217], [-3.278, -4.384, 11.217], [-3.278, -14.177, 11.217], [-4.184, -6.834, 11.312], [-4.184, -1.937, 11.312], [-4.184, -11.731, 11.312], [-4.594, -8.385, 11.488], [-4.594, -3.488, 11.488], [-4.594, -13.282, 11.488], [-8.035, -8.143, 11.67], [-8.035, -3.246, 11.67], [-8.035, -13.04, 11.67], [-0.061, -6.602, 11.965], [-0.061, -1.706, 11.965], [-0.061, -11.499, 11.965], [-1.648, -6.356, 11.833], [-1.648, -1.459, 11.833], [-1.648, -11.253, 11.833], [-5.133, -8.646, 12.996], [-5.129, -3.746, 12.997], [-5.139, -13.546, 12.994], [-7.964, -6.209, 13.472], [-7.966, -1.316, 13.473], [-7.96, -11.113, 13.472], [-3.077, -8.784, 14.64], [-3.08, -3.886, 14.654], [-3.078, -13.674, 14.622], [-4.663, -9.025, 14.482], [-4.666, -4.128, 14.484], [-4.665, -13.922, 14.479], [-5.002, -5.678, 14.793], [-4.993, -0.779, 14.805], [-4.997, -10.574, 14.799], [-0.159, -5.933, 14.966], [-0.16, -1.037, 14.967], [-0.157, -10.832, 14.964], [-0.557, -9.281, 15.162], [-0.561, -4.384, 15.178], [-0.564, -14.178, 15.172], [-1.463, -6.825, 15.314], [-1.462, -1.928, 15.323], [-1.461, -11.721, 15.317], [-1.827, -8.375, 15.558], [-1.831, -3.476, 15.574], [-1.837, -13.27, 15.554], [-5.461, -8.136, 15.574], [-5.469, -3.24, 15.572], [-5.46, -13.032, 15.572], [-5.726, -6.584, 15.913], [-5.725, -1.688, 15.918], [-5.725, -11.481, 15.916], [-7.305, -6.302, 15.994], [-7.303, -1.4, 15.994], [-7.305, -11.195, 15.996], [-2.191, -8.543, 17.13], [-2.198, -3.637, 17.147], [-2.229, -13.438, 17.119], [-5.106, -6.243, 17.367], [-5.109, -1.364, 17.378], [-5.114, -11.146, 17.376], [-1.471, -8.504, 19.685], [-1.46, -3.615, 19.697], [-1.46, -13.392, 19.654], [-2.651, -8.841, 18.63], [-2.653, -3.941, 18.65], [-2.664, -13.734, 18.629], [-3.025, -5.498, 18.826], [-3.025, -0.601, 18.822], [-3.016, -10.399, 18.813], [-6.943, -5.582, 19.862], [-6.945, -0.664, 19.839], [-6.939, -10.463, 19.777], [-7.414, -9.347, 18.652], [-7.46, -4.558, 18.665], [-7.458, -14.367, 18.614], [-7.755, -6.956, 19.962], [-7.743, -2.052, 19.854], [-7.723, -11.847, 19.652], [-8.219, -8.471, 19.804], [-8.204, -3.57, 19.767], [-8.202, -13.361, 19.693], [-3.935, -7.94, 19.037], [-3.933, -3.037, 19.068], [-3.942, -12.832, 19.055], [-4.352, -6.405, 18.766], [-4.354, -1.506, 18.779], [-4.349, -11.297, 18.772], [-5.374, -5.886, 19.93], [-5.374, -0.966, 19.938], [-5.369, -10.752, 19.928], [-7.61, -9.508, 20.977], [-7.538, -4.505, 20.99], [-7.559, -14.267, 20.954], [-10.84, -10.326, 23.133], [-10.827, -7.395, 23.136], [-10.858, -4.455, 23.122], [-10.825, -1.52, 23.134], [-10.832, -13.275, 23.117], [-8.071, -10.372, 23.074], [-8.058, -7.376, 23.164], [-8.103, -4.447, 23.129], [-8.054, -1.544, 23.153], [-8.054, -13.254, 23.084], [-13.588, -10.344, 23.123], [-13.603, -7.386, 23.136], [-13.598, -4.451, 23.144], [-13.598, -1.522, 23.122], [-13.586, -13.262, 23.14], [-12.204, -11.804, 24.955], [-12.219, -8.865, 24.953], [-12.215, -5.927, 24.955], [-12.215, -2.985, 24.955], [-12.212, -0.051, 24.951], [-9.407, -11.804, 24.92], [-9.437, -8.871, 24.954], [-9.443, -5.919, 24.958], [-9.439, -2.999, 24.959], [-9.437, -0.047, 24.948], [-6.657, -11.801, 24.944], [-6.66, -8.874, 24.942], [-6.655, -5.924, 24.961], [-6.652, -2.985, 24.958], [-6.657, -0.048, 24.947], [-10.823, -10.335, 26.774], [-10.823, -7.396, 26.774], [-10.823, -4.458, 26.774], [-10.823, -1.52, 26.774], [-10.823, -13.273, 26.774], [-8.045, -10.335, 26.774], [-8.045, -7.396, 26.774], [-8.045, -4.458, 26.774], [-8.045, -1.52, 26.774], [-8.045, -13.273, 26.774], [-13.602, -10.335, 26.774], [-13.602, -7.396, 26.774], [-13.602, -4.458, 26.774], [-13.602, -1.52, 26.774], [-13.602, -13.273, 26.774], [-12.213, -11.804, 28.72], [-12.213, -8.866, 28.72], [-12.213, -5.927, 28.72], [-12.213, -2.989, 28.72], [-12.213, -0.051, 28.72], [-9.434, -11.804, 28.72], [-9.434, -8.866, 28.72], [-9.434, -5.927, 28.72], [-9.434, -2.989, 28.72], [-9.434, -0.051, 28.72], [-6.655, -11.804, 28.72], [-6.655, -8.866, 28.72], [-6.655, -5.927, 28.72], [-6.655, -2.989, 28.72], [-6.655, -0.051, 28.72]]}, "structure_relaxed_by_DFT": {"cell_angstrom": [[-8.336, 0.0, 0.0], [0.0, -14.691, 0.0], [0.0, 0.0, 34.22]], "elements": ["O", "O", "O", "O", "O", "O", "Si", "Si", "Si", "O", "O", "O", "Si", "Si", "Si", "O", "O", "O", "O", "O", "O", "Si", "Si", "Si", "O", "O", "O", "Si", "Si", "Si", "O", "O", "O", "O", "O", "O", "O", "O", "O", "O", "O", "O", "Si", "Si", "Si", "O", "O", "O", "Si", "Si", "Si", "O", "O", "O", "O", "O", "O", "Si", "Si", "Si", "O", "O", "O", "Si", "Si", "Si", "O", "O", "O", "O", "O", "O", "O", "O", "O", "O", "O", "O", "Si", "Si", "Si", "O", "O", "O", "Si", "Si", "Si", "O", "O", "O", "O", "O", "O", "Si", "Si", "Si", "O", "O", "O", "Si", "Si", "Si", "O", "O", "O", "O", "O", "O", "O", "O", "O", "O", "O", "O", "Si", "Si", "Si", "O", "O", "O", "Si", "Si", "Si", "O", "O", "O", "O", "O", "O", "Si", "Si", "Si", "O", "O", "O", "Si", "Si", "Si", "O", "O", "O", "O", "O", "O", "Pd", "Pd", "Pd", "Pd", "Pd", "Pd", "Pd", "Pd", "Pd", "Pd", "Pd", "Pd", "Pd", "Pd", "Pd", "Pd", "Pd", "Pd", "Pd", "Pd", "Pd", "Pd", "Pd", "Pd", "Pd", "Pd", "Pd", "Pd", "Pd", "Pd", "Pd", "Pd", "Pd", "Pd", "Pd", "Pd", "Pd", "Pd", "Pd", "Pd", "Pd", "Pd", "Pd", "Pd", "Pd", "Pd", "Pd", "Pd", "Pd", "Pd", "Pd", "Pd", "Pd", "Pd", "Pd", "Pd", "Pd", "Pd", "Pd", "Pd"], "positions_angstrom": [[-5.527, -6.988, 5.5], [-5.527, -2.092, 5.5], [-5.527, -11.885, 5.5], [-7.74, -8.296, 6.55], [-7.74, -3.398, 6.55], [-7.74, -13.192, 6.55], [-0.417, -8.835, 7.697], [-0.417, -3.938, 7.697], [-0.417, -13.732, 7.697], [-0.844, -5.47, 7.425], [-0.844, -0.573, 7.425], [-0.844, -10.367, 7.425], [-4.929, -6.033, 6.72], [-4.929, -1.136, 6.72], [-4.929, -10.93, 6.72], [-5.401, -9.414, 6.678], [-5.401, -4.517, 6.678], [-5.401, -14.311, 6.678], [-5.673, -6.986, 7.857], [-5.673, -2.089, 7.857], [-5.673, -11.882, 7.857], [-6.161, -8.008, 6.639], [-6.161, -3.112, 6.639], [-6.161, -12.905, 6.639], [-1.748, -7.931, 7.692], [-1.748, -3.034, 7.692], [-1.748, -12.828, 7.692], [-2.122, -6.371, 7.845], [-2.122, -1.474, 7.845], [-2.122, -11.268, 7.845], [-3.333, -6.038, 6.838], [-3.333, -1.141, 6.838], [-3.333, -10.935, 6.838], [-7.99, -8.707, 9.103], [-7.99, -3.81, 9.103], [-7.99, -13.604, 9.103], [-2.543, -6.062, 9.364], [-2.543, -1.165, 9.364], [-2.543, -10.959, 9.364], [-5.753, -8.778, 10.438], [-5.753, -3.881, 10.438], [-5.753, -13.674, 10.438], [-7.338, -9.053, 10.53], [-7.338, -4.156, 10.53], [-7.338, -13.95, 10.53], [-7.6, -5.707, 10.88], [-7.6, -0.81, 10.88], [-7.6, -10.604, 10.88], [-2.906, -5.927, 10.928], [-2.906, -1.03, 10.928], [-2.906, -10.824, 10.928], [-3.278, -9.28, 11.217], [-3.278, -4.384, 11.217], [-3.278, -14.177, 11.217], [-4.184, -6.834, 11.312], [-4.184, -1.937, 11.312], [-4.184, -11.731, 11.312], [-4.594, -8.385, 11.488], [-4.594, -3.488, 11.488], [-4.594, -13.282, 11.488], [-8.035, -8.143, 11.67], [-8.035, -3.246, 11.67], [-8.035, -13.04, 11.67], [-0.061, -6.602, 11.965], [-0.061, -1.706, 11.965], [-0.061, -11.499, 11.965], [-1.648, -6.356, 11.833], [-1.648, -1.459, 11.833], [-1.648, -11.253, 11.833], [-5.148, -8.651, 12.984], [-5.146, -3.75, 12.985], [-5.152, -13.549, 12.983], [-7.96, -6.212, 13.465], [-7.959, -1.316, 13.465], [-7.956, -11.112, 13.465], [-3.07, -8.785, 14.582], [-3.072, -3.891, 14.591], [-3.07, -13.678, 14.568], [-4.66, -9.035, 14.471], [-4.662, -4.138, 14.472], [-4.661, -13.931, 14.47], [-5.001, -5.689, 14.767], [-4.993, -0.79, 14.78], [-4.994, -10.585, 14.776], [-0.156, -5.941, 14.967], [-0.156, -1.045, 14.966], [-0.154, -10.839, 14.965], [-0.56, -9.288, 15.151], [-0.562, -4.392, 15.161], [-0.563, -14.186, 15.157], [-1.46, -6.836, 15.3], [-1.461, -1.939, 15.299], [-1.459, -11.732, 15.3], [-1.839, -8.386, 15.541], [-1.841, -3.488, 15.549], [-1.844, -13.282, 15.536], [-5.449, -8.144, 15.561], [-5.452, -3.247, 15.563], [-5.445, -13.039, 15.564], [-5.713, -6.591, 15.907], [-5.713, -1.694, 15.914], [-5.711, -11.487, 15.914], [-7.296, -6.314, 15.981], [-7.296, -1.416, 15.98], [-7.295, -11.207, 15.982], [-2.251, -8.569, 17.086], [-2.252, -3.659, 17.096], [-2.277, -13.462, 17.076], [-5.077, -6.242, 17.34], [-5.086, -1.358, 17.354], [-5.087, -11.141, 17.353], [-1.454, -8.475, 19.605], [-1.446, -3.585, 19.611], [-1.446, -13.364, 19.58], [-2.663, -8.849, 18.616], [-2.663, -3.948, 18.625], [-2.671, -13.742, 18.611], [-3.008, -5.512, 18.797], [-3.01, -0.615, 18.797], [-3.006, -10.413, 18.796], [-6.941, -5.553, 19.819], [-6.942, -0.64, 19.806], [-6.94, -10.44, 19.769], [-7.396, -9.338, 18.615], [-7.444, -4.536, 18.604], [-7.43, -14.328, 18.574], [-7.749, -6.93, 19.842], [-7.731, -2.03, 19.724], [-7.717, -11.824, 19.592], [-8.203, -8.45, 19.761], [-8.19, -3.548, 19.708], [-8.188, -13.339, 19.664], [-3.951, -7.951, 19.01], [-3.948, -3.05, 19.03], [-3.956, -12.846, 19.022], [-4.345, -6.408, 18.761], [-4.348, -1.509, 18.775], [-4.347, -11.302, 18.772], [-5.372, -5.862, 19.89], [-5.371, -0.95, 19.904], [-5.37, -10.741, 19.902], [-7.624, -9.478, 20.941], [-7.548, -4.48, 20.931], [-7.577, -14.263, 20.912], [-10.828, -10.339, 23.114], [-10.822, -7.399, 23.115], [-10.84, -4.46, 23.114], [-10.822, -1.528, 23.116], [-10.824, -13.278, 23.108], [-8.064, -10.402, 23.087], [-8.051, -7.362, 23.163], [-8.093, -4.456, 23.115], [-8.049, -1.566, 23.151], [-8.049, -13.231, 23.102], [-13.58, -10.353, 23.121], [-13.598, -7.394, 23.122], [-13.581, -4.459, 23.134], [-13.598, -1.532, 23.112], [-13.579, -13.264, 23.125], [-12.199, -11.809, 24.932], [-12.209, -8.869, 24.926], [-12.206, -5.933, 24.93], [-12.208, -2.989, 24.932], [-12.206, -0.055, 24.923], [-9.416, -11.807, 24.921], [-9.431, -8.877, 24.919], [-9.439, -5.915, 24.938], [-9.437, -3.008, 24.94], [-9.431, -0.049, 24.918], [-6.65, -11.805, 24.932], [-6.654, -8.881, 24.91], [-6.647, -5.921, 24.933], [-6.648, -2.998, 24.932], [-6.65, -0.052, 24.912], [-10.817, -10.338, 26.723], [-10.817, -7.4, 26.723], [-10.817, -4.462, 26.723], [-10.817, -1.524, 26.723], [-10.817, -13.276, 26.723], [-8.039, -10.338, 26.723], [-8.039, -7.4, 26.723], [-8.039, -4.462, 26.723], [-8.039, -1.524, 26.723], [-8.039, -13.276, 26.723], [-13.596, -10.338, 26.723], [-13.596, -7.4, 26.723], [-13.596, -4.462, 26.723], [-13.596, -1.524, 26.723], [-13.596, -13.276, 26.723], [-12.206, -11.807, 28.669], [-12.206, -8.869, 28.669], [-12.206, -5.931, 28.669], [-12.206, -2.993, 28.669], [-12.206, -0.055, 28.669], [-9.428, -11.807, 28.669], [-9.428, -8.869, 28.669], [-9.428, -5.931, 28.669], [-9.428, -2.993, 28.669], [-9.428, -0.055, 28.669], [-6.649, -11.807, 28.669], [-6.649, -8.869, 28.669], [-6.649, -5.931, 28.669], [-6.649, -2.993, 28.669], [-6.649, -0.055, 28.669]]}, "notes_on_the_results": {"warnings": ["The face's reconstructions come from short searches, so the film or the bare face may prefer yet another.", "To fit the cell, the film's area is enlarged by over 5%. The metal's surface energy is that strained film's. The comparison with measurements used unstrained ones, so it doesn't test this one."], "why_null": "Values of work_of_adhesion_J_per_m2, work_to_part_J_per_m2, work_to_part_before_sides_relax_J_per_m2, work_to_part_by_PET_MAD_J_per_m2, given_back_as_sides_relax_J_per_m2, contact_angle_degrees, first_layer_above_highest_ceramic_atom_angstrom, first_layer_to_nearest_ceramic_atom, electron_barrier_with_HSE06_edges_eV and barrier_range_over_the_middle_atoms_eV that aren't known to be sound are left out."}, "run_times": ["search of a film's placings with PET-MAD (204 atoms): 87 s on 16 vCPUs (AMD EPYC).", "r²SCAN+rVV10 relaxation of a slab, 5 runs (60 to 204 atoms): 77 to 739 s each on 16 vCPUs (AMD EPYC, Intel Xeon).", "r²SCAN+rVV10 single point of a bare slab, 2 runs (144 atoms): 58 to 75 s each on 16 vCPUs (Intel Xeon).", "r²SCAN+rVV10 single point of a bare film in the DFT code, 2 runs (60 atoms): 53 to 90 s each on 16 vCPUs (AMD EPYC, Intel Xeon).", "r²SCAN+rVV10 single point of a joined cell, 2 runs (204 atoms): 91 to 175 s each on 32 vCPUs (AMD EPYC, Intel Xeon).", "r²SCAN+rVV10 single point of a crystal (12 atoms): 40 s on 16 vCPUs (Intel Xeon).", "HSE06 single point of a crystal (12 atoms): 16 s on 16 vCPUs (Intel Xeon).", "search of a film's placings with PET-MAD (204 atoms): 190 s on 16 vCPUs (AMD EPYC).", "r²SCAN+rVV10 relaxation of a joined cell (204 atoms): 759 s on 32 vCPUs (Intel Xeon).", "r²SCAN+rVV10 relaxation of a bare slab, 2 runs (144 atoms): 393 to 416 s each on 16 vCPUs (Intel Xeon).", "r²SCAN+rVV10 relaxation of a bare film in the DFT code, 2 runs (60 atoms): 175 to 420 s each on 16 vCPUs (Intel Xeon).", "r²SCAN+rVV10 relaxation of a metal's crystal and slab, 2 runs (1 to 8 atoms): 12 to 47 s each on 16 vCPUs (AMD EPYC, Intel Xeon)."]}